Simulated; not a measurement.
{"formula": "CaAgP", "space_group": "P-62m", "property": "point defect", "of": {"defect": "La on Ca's site"}, "method": {"name": "r²SCAN supercell at one k-point, searched from several starting structures in PBEsol, corrected for its size, and set against HSE06's band edges", "program": "VASP 6.6.1, with our DFT code for the band edges and the permittivity, and pydefect 0.10.1 for the correction", "known_error": "Twenty donors' levels were 0.15 eV from measured ones on average, but the seven deeper than 0.1 eV were 0.4 off and the worst 1.4; formation energies were 0.5 eV off for Schottky and Frenkel pairs, nearly all in halides, and a like calculation of neutral oxygen vacancies was 0.8 eV off; those tests had no host whose gap r²SCAN closes."}, "notes": ["Charges from +1 to −1 were calculated, in a supercell of 54 atoms whose images lie 10.9 Å apart. There, at one mean-value k-point, away from Γ, VASP relaxed ten defect structures with PBEsol, and then, with r²SCAN, the best at each charge that the defect held. A relaxation stops, often at its first step in the second functional, once it is predicted to gain under 4 meV more in the first or 8 meV in the second, and that gain is counted. One that runs out of steps may have up to 50 meV left. The size correction (after Kumagai and Oba) uses a static permittivity of 18 to 25 by axis, from our DFT code's perturbation theory with r²SCAN. That functional gives this crystal next to no gap, so the permittivity is a rough one, from a coarse k-mesh that avoids the points of high symmetry."], "caution": "Some of these results are doubtful; see the notes after them.", "values": {"host_band_gap_eV": 0.15, "stable_charges": [1, 0], "transition_levels": [{"charges": "+1/0", "above_valence_band_eV": 0.15, "below_conduction_band_eV": 0.01, "kind": "shallow donor"}], "formation_energy_with_fermi_level_at_valence_band_top_eV": {"+1": 0.71, "0": 0.86}, "formation_energy_with_fermi_level_in_mid_gap_eV": 0.79, "growth_for_these_energies": {"favours_the_defect": "most", "chemical_potentials_from_elements_at_0_K_eV": {"La": -2.52, "Ca": -1.5}, "in_equilibrium_with": ["elemental Ag", "solid LaP from the Materials Project"]}}, "structure": {"cell": {"a": 7.031, "c": 4.184}, "sites": [["Ca", "3f", 0.4119, 0, 0], ["Ag", "3g", 0.7482, 0, 0.5], ["P", "1a", 0, 0, 0], ["P", "2d", "1/3", "2/3", 0.5]], "relaxed_in": "r²SCAN", "starting_structure": "a measured one from the Crystallography Open Database"}, "ground_state": {"method": "r²SCAN", "program": "our DFT code", "energy_above_hull_meV_per_atom": 0, "magnetic_order": "none"}, "notes_on_the_results": {"notes": ["Aligned by the mean electrostatic potential, HSE06's valence-band top lies 0.21 eV below r²SCAN's, and its conduction-band bottom 0.06 eV below r²SCAN's, whose gap is 0.01 eV with the supercell's settings. Since its bands meet or nearly do, r²SCAN's edges needn't be the same states as HSE06's, so whatever rests on them is rough. Unless it is said below, a deep level stays put while those edges move, so its depth changes by that edge's shift.", "The level (+1/0) is shallow: no deeper state of its electron was found by a search that began in PBEsol, and a hydrogen-like model with a calculated band mass of 0.18 free-electron masses binds it by under 0.01 eV.", "At a charge of +1, it has 5 P at 2.88 to 3.00 Å and 6 Ag at 3.20 to 3.35 Å, where Ca had 5 P at 2.90 to 2.98 Å and 6 Ag at 3.16 to 3.28 Å.", "Where La has a partly filled d or f shell, its levels are less sure, since r²SCAN misplaces such a shell. At a charge of −1 the extra electrons spread widely from each of the search's usual starting structures that settled in PBEsol, whose conduction band lies too low. So four distorted starting structures were relaxed again at a k-point where that band lies 0.14 eV higher. None gave a settled structure with those electrons localised in the gap. A DX centre isn't ruled out.", "With so narrow a gap in r²SCAN the bands are far from parabolic, so the band mass is rough, and so is a shallow level's depth. Only the nearest neighbours are listed, so longer bonds may be left out.", "The remaining notes are on the crystal's structure and ground state.", "The ground state's bands, in r²SCAN, touch or overlap only slightly, and that functional can close a real gap."]}, "run_times": {"this_property": ["Our DFT code, r²SCAN single point (9 atoms, 96 k-points): 9 s on 4 vCPUs (AMD EPYC).", "Our DFT code, HSE06 single point with band energies, 3 runs (9 atoms, 112 k-points): from 54 s (bands at 1 k-point) to 71 s (bands at 3 k-points) on 16 vCPUs (AMD EPYC), summing to 3.1 min.", "Our DFT code, r²SCAN single point with band energies (9 atoms, 112 k-points, bands at 4 k-points): 10 s on 4 vCPUs (AMD EPYC).", "Our DFT code, r²SCAN DFPT permittivity and Born charges with their ground state (9 atoms, 54 k-points): 4.7 min on 4 vCPUs (AMD EPYC).", "Our DFT code, r²SCAN DFPT Γ-point phonons with their ground state (9 atoms, 54 k-points): 16 min on 4 vCPUs (AMD EPYC).", "pydefect, finite-size charge corrections, 9 runs: 3 s each on 4 vCPUs (AMD EPYC), summing to 27 s.", "Its runs, timed or not, include those on the perfect crystal, and any on an element, but not those behind its hull of competing phases."]}}